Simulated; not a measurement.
{"formula": "Hf2FeCo2IrAl2", "space_group": "P-4m2", "property": "magnetic ground state among collinear orders", "method": {"name": "r²SCAN", "program": "dft", "known_error": "On metals of V to Ni other than oxides and halides in our tests, it told rightly whether a magnet has a net moment or is an antiferromagnet in 82 of 96, made strong magnets' net moments 14% too large on average, and gave moments to 13 of 22 that have no magnetic order. Its competing phases and elements may have used any of our builds. Put on one zero, their energies agreed within 0.13 meV per atom in nine of ten, but about one magnetic run in fifty ended in another state."}, "notes": ["The moments are spins alone, and a site's is that within a sphere whose radius is about 0.4 of its atom's shortest bond.", "A label such as Co1 counts that element's sites, in the structure's order.", "The values with spin–orbit coupling rest on a further run, with no atom moved and the spins started along c. All the others leave it out.", "r²SCAN puts the magnetic metals Cr, Fe and Co too low in energy beside many of their compounds, so one that has been made can seem unstable, most of all where that element is among its competing phases.", "Plain r²SCAN's moments in the antiferromagnetic metals that we tested were about right where the measured ones are large, but 1 to 2 μB too high where those are about 2 μB or less. Plain r²SCAN also gives moments, small or large, to many metals that have no magnetic order."], "caution": "Some of these results are doubtful; see the notes after them.", "values": {"magnetic_order": "antiferromagnetic", "kind_of_order_is_decided_in_this_method": false, "net_moment_μB_per_formula_unit": 0.0, "site_moments_μB": {"Fe": [1.17, -1.17], "Co1": [1.04, -1.04], "Co2": [1.22, -1.22], "Ir": [0.1, -0.1]}, "with_spin_orbit": {"sizes_of_spin_moments_μB": {"Fe": 1.1, "Co": {"from": 0.99, "to": 1.23}}}, "without_it_on_the_same_k_points": {"sizes_of_spin_moments_μB": {"Fe": 1.09, "Co": {"from": 1.0, "to": 1.23}}}, "list_of_orders": [{"order": "the ground state's order (spins opposed in half of the Co1–Fe pairs at 3.04 Å, none of the Co2–Fe pairs at 3.07 Å and all of the Fe–Fe pairs at 4.30 Å)", "energy_meV_per_magnetic_atom": -25}, {"order": "spins opposed in none of the Co1–Fe pairs at 3.04 Å, all of the Co2–Fe pairs at 3.07 Å and none of the Fe–Fe pairs at 4.30 Å", "energy_meV_per_magnetic_atom": -23}, {"order": "Co opposed to Fe (spins opposed in all of the Co1–Fe pairs at 3.04 Å, all of the Co2–Fe pairs at 3.07 Å and none of the Fe–Fe pairs at 4.30 Å) (0.8 μB on Fe)", "energy_meV_per_magnetic_atom": 0}]}, "structure": {"cell": {"a": 4.299, "c": 6.139}, "sites": [["Hf", "2g", 0, 0.5, 0.2404], ["Fe", "1a", 0, 0, 0], ["Co", "1b", 0.5, 0.5, 0], ["Co", "1d", 0, 0, 0.5], ["Ir", "1c", 0.5, 0.5, 0.5], ["Al", "2g", 0, 0.5, 0.7554]], "relaxed_in": "r²SCAN", "starting_structure": "a calculated one from the Open Quantum Materials Database"}, "ground_state": {"method": "r²SCAN", "program": "dft", "energy_above_hull_meV_per_atom": 51}, "notes_on_the_results": {"notes": ["By their coarse meshes of k-points, the list's energies can be several meV off.", "The magnetic order is undecided, since the lowest states are too close to rank with confidence. One of them has a net moment of 0.4 μB per formula unit, and the values are for another. Spins are opposed in half of the Co1–Fe pairs at 3.04 Å and in none of the Co2–Fe pairs at 3.07 Å. The spins form alternating (110) layers, 3.0 Å apart.", "This is the lowest state found from 19 collinear starts. The list's distances and energies, per Fe or Co atom, are from rougher runs with fewer k-points, on the structure relaxed from parallel spins. With the two compared states relaxed and with the full k-points, this state lies 29 meV per Fe or Co atom below the state that parallel spins led to. Some spins of a parallel start turned over by themselves, so there is no relaxed parallel state to compare with. The list leaves out further states, from +17.4 up.", "In its magnetic order, a distortion strains the crystal by up to 0.7%, which is averaged out in the structure that is given."]}}